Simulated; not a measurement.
{"formula": "CaNiGa", "space_group": "Pnma", "property": "optical response and colour of a metal", "method": {"name": "r²SCAN", "program": "dft", "known_error": "In our tests on 21 metals, its reflectance near 633 nm missed the measured one by 4 percentage points in the median, but by 19 to 28 in copper, TiN and AuAl₂, and in an earlier test by 38 in VN."}, "notes": ["The spectrum is that of independent particles, without local fields or spin–orbit coupling. The free electrons' damping isn't calculated, but taken as 0.1 eV. The transitions between bands are smeared by 0.1 eV, and their lifetimes, which would smooth peaks and dips, are left out.", "A reflectance is a flat surface's at normal incidence, and the colour is that of its mirror reflection in daylight. They and ε are means over polarisations. The film is free-standing and has that mean ε, and the sunlight is AM1.5G. The sphere is far smaller than the wavelength, and a value for a range is a mean over photon energy.", "The lowest plasmon is taken as the first energy at which ε₁ rises through zero with an ε₂ under 2, or under 5 if that zero is sharp. The strongest peak of energy loss can lie far higher. Over 8 eV ε₁ often grazes zero, so the plasmon can be many eV wide, and another zero could have counted. Its energy hasn't been tested against measurement."], "caution": "The crystal's structure or ground state is in some doubt; see the notes after the results.", "values": {"unscreened_plasma_energy_of_free_electrons_eV": 3.58, "least_unscreened_plasma_energy_over_polarisations_eV": 3.26, "polarisation_of_plasmon_and_onset": "along b", "lowest_plasmon_eV": 13.03, "interband_onset_eV": null, "reflectance_percent": {"450 nm": 48, "550 nm": 52, "633 nm": 55, "650 nm": 58}, "permittivity_at_633_nm": {"ε1": -4.9, "ε2": 12}, "interband_ε2": {"0.5 eV": 52, "0.75 eV": 44, "1 eV": 37, "1.25 eV": 29, "1.5 eV": 24, "2 eV": 11, "3 eV": 9.2, "5 eV": 4.4}, "plasmonic_quality_−ε1/ε2_at_633_nm": 0.42, "colour_CIELAB": {"L*": 77, "a*": 1, "b*": 4, "C*": 4}, "sunlight_absorbed_by_an_opaque_piece_percent": 41, "daylight_through_a_10_nm_film_percent": 34, "width_of_hyperbolic_range_eV": 0.0, "absorption_of_a_small_sphere_in_water_um2_per_um3": {"400 to 700 nm": 23, "700 to 1350 nm": 5.6}, "mean_interband_ε2_from_800_to_2500_nm": 36}, "structure": {"cell": {"a": 7.202, "b": 4.415, "c": 6.868}, "sites": [["Ca", "4c", 0.0157, 0.25, 0.1865], ["Ni", "4c", 0.3497, 0.25, 0.9242], ["Ga", "4c", 0.1863, 0.25, 0.6047]], "relaxed_in": "r²SCAN", "starting_structure": "a guess, made by putting other elements into another crystal's structure, and relaxing or resizing it with learned potentials"}, "ground_state": {"method": "r²SCAN", "program": "dft", "energy_above_hull_meV_per_atom": 47, "magnetic_order": "none"}, "notes_on_the_results": {"notes": ["The free electrons' plasma energy is 3.58 eV (3.4 along a, 4.0 along b and 3.3 along c). The plasmon is given for light polarised along b, where the crystal conducts best. That polarisation's ε₁ first rises through zero at 2.02 eV, but with an ε₂ of 13 that is too damped to count as a plasmon. The lowest zero that is sharp, or has little loss, is the plasmon at 13.03 eV.", "Up to 8 eV, the mean ε₂ of the transitions between bands has a local peak of 4.6 at 6.2 eV. For light polarised along b, the ε₂ of the transitions between bands is already over 1 at 0.3 eV, the lowest energy that is looked at, so no onset is given. A clear window, in which it stays under 1 just above the plasmon, is looked for only where the plasmon lies under 5 eV.", "At 633 nm, by axis, ε is −5.5 + 10i along a, −1.6 + 12i along b and −7.7 + 13i along c. Depending on the polarisation, it reflects 57% along a, 48% along b and 61% along c, a contrast of 13 points.", "The absorption of a small sphere of it in water has no strong, clear peak between 0.5 and 5 eV, but rises to 106 μm² per μm³ by 5 eV. The sphere's plasmon needs ε₁ near −3.5 and a small ε₂.", "From 5.45 eV to 6.23 eV, ε₁ is negative for one polarisation and positive for another, and that is the widest of several such stretches. But to count as hyperbolic it has to be larger in size than ε₂ in both, and no such range is 0.05 eV wide. Within that stretch it comes nearest at 5.78 eV, where ε is −0.19 + 4.1i along a, 0.84 + 4.3i along b and −0.74 + 3.6i along c.", "The remaining notes are on the crystal's structure and ground state.", "Another structure of this formula, one from Alexandria in space group P4/nmm, lies 20 meV per atom below the crystal."]}, "run_times": {"this_property": ["r²SCAN single point with independent-particle optics (12 atoms, 280 k-points, 140-point k-mesh for the optics, 188 bands, k·p interpolation between the k-points): 94 s on 4 vCPUs (AMD EPYC)."]}}